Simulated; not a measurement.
{"formula": "Cs2LiCaI5", "space_group": "Cmc2_1", "property": "Bader charges", "method": {"name": "r²SCAN+rVV10, with Bader's analysis of the density", "program": "our DFT code", "known_error": "In our tests on over 100 crystals, our DFT code's and VASP's mean charges of an element differed by 0.01 e in the median, and by about 0.3 e at most, in perchlorates, where our DFT code's match a calculation with all the electrons."}, "notes": ["Sites are numbered by element in the order of the structure's list, and are given only where an element's atoms differ by 0.05 e or more.", "A Bader charge is not an oxidation state: in a salt it's usually smaller, and in an alloy it also counts how the atoms share the space.", "Our own script averages the atoms' charges, and gives any maximum of the density on a bond between two like atoms of a non-metal or metalloid to those atoms.", "The values leave out spin–orbit coupling.", "The remaining notes are on the crystal's structure and ground state.", "The gap of a halide in r²SCAN+rVV10 is typically 25 to 35% too narrow, by our tests.", "With spin–orbit coupling a gap in r²SCAN+rVV10 is usually too narrow, so it needn't be nearer the real one than the gap without."], "structure": {"cell": {"a": 4.764, "b": 21.79, "c": 15.074}, "sites": [["Cs", "4a", 0, 0.1093, 0], ["Cs", "4a", 0, 0.1287, 0.3773], ["Li", "4a", 0, 0.4361, 0.2409], ["Ca", "4a", 0, 0.2065, 0.6694], ["I", "4a", 0, 0.0631, 0.6433], ["I", "4a", 0, 0.2847, 0.0316], ["I", "4a", 0, 0.3096, 0.3101], ["I", "4a", 0, 0.3464, 0.6859], ["I", "4a", 0, 0.4991, 0.3929]], "relaxed_in": "r²SCAN+rVV10", "starting_structure": "a calculated one from the Alexandria database"}, "values": {"mean_charges_e": {"Cs": 0.82, "Li": 0.89, "Ca": 1.53, "I": -0.81}, "charges_of_unlike_sites_e": {"I1": -0.85, "I2": -0.79, "I3": -0.82, "I4": -0.78, "I5": -0.82}, "mean_basin_volumes_Å3": {"Cs": 39.8, "Li": 4.3, "Ca": 14.9, "I": 57.5}}, "ground_state": {"method": "r²SCAN+rVV10", "program": "our DFT code", "energy_above_hull_meV_per_atom": 15, "magnetic_order": "none"}, "run_times": {"this_property": ["Our DFT code, r²SCAN+rVV10 single point with Bader charges (18 atoms, 81 k-points): 69 s on 16 vCPUs (Intel Xeon)."]}}